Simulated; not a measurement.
{"formula": "ScPt6Al", "space_group": "P4/mmm", "property": "electric field gradients and quadrupole couplings", "method": {"name": "r²SCAN", "program": "dft", "known_error": "These runs use's own PAW data, which differ from the ground state's."}, "notes": ["The gradients are for atoms at rest. Vzz is the tensor's principal value of largest size. A coupling is the size of eQVzz/h, for the isotope's tabulated quadrupole moment Q (Stone, IAEA, INDC(NDS)-0833, 2021). A site's number counts its element's sites in the structure's order.", "Spin–orbit coupling is left out, which can move the gradients at and beside Pt. In our tests it moved some heavy elements' by next to nothing, and Bi's in Bi₂Se₃ by over half."], "caution": "Some of these results are doubtful; see the notes after them.", "values": {"sites": {"Sc": {"Vzz_1e21_V_per_m2": 0.22, "asymmetry": 0.0, "isotope": "45Sc", "quadrupole_coupling_size_MHz": 1.17, "highest_NQR_line_MHz": 0.251}, "Pt1": {"Vzz_1e21_V_per_m2": -11.6, "asymmetry": 0.0, "Vzz_axis": "along c"}, "Pt2": {"Vzz_1e21_V_per_m2": -6.06, "asymmetry": 0.0, "Vzz_axis": "along c"}, "Pt3": {"Vzz_1e21_V_per_m2": -8.82, "asymmetry": 0.07, "Vzz_axis": "at right angles to c"}, "Al": {"Vzz_1e21_V_per_m2": -0.17, "asymmetry": 0.0, "isotope": "27Al", "quadrupole_coupling_size_MHz": 0.589, "highest_NQR_line_MHz": 0.177}}}, "structure": {"cell": {"a": 3.946, "c": 7.829}, "sites": [["Sc", "1a", 0, 0, 0], ["Pt", "1c", 0.5, 0.5, 0], ["Pt", "1d", 0.5, 0.5, 0.5], ["Pt", "4i", 0, 0.5, 0.2569], ["Al", "1b", 0, 0, 0.5]], "relaxed_in": "r²SCAN", "starting_structure": "a calculated one from the Alexandria database"}, "ground_state": {"method": "r²SCAN", "program": "dft", "energy_above_hull_meV_per_atom": 3, "magnetic_order": "none"}, "notes_on_the_results": {"notes": ["By Löwdin's projections in the DFT code, Pt1's d orbitals hold 8.98 electrons, and dxy + dx²−y² − (dxz + dyz)/2 − dz² is +0.07, with z along the axis of Vzz; Pt2's d orbitals hold 8.96 electrons, and dxy + dx²−y² − (dxz + dyz)/2 − dz² is +0.06, with z along the axis of Vzz; Pt3's d orbitals hold 8.98 electrons, and dxy + dx²−y² − (dxz + dyz)/2 − dz² is +0.06, with z along the axis of Vzz. These counts move charge from anions to cations, so they compare only between sites with like neighbours, and to about 0.03 electron. A positive imbalance makes Vzz more positive, but uneven p orbitals, which aren't counted, often outweigh it.", "The gradient at Pt1, Pt2 and Pt3 is what is left of large parts that cancel.", "At Sc and Al, a coarser mesh of k-points may change the gradient by up to a quarter, or by 0.04 × 10²¹ V/m² where it is small.", "We haven't compared a gradient at Pt1, Pt2 and Pt3 with measurement, so the known error doesn't cover it."]}, "run_times": {"this_property": ["r²SCAN single point with electric field gradients (8 atoms, 3,150 k-points): 47 s on 4 vCPUs (Intel Xeon).", "r²SCAN single point with electric field gradients on a coarser k-mesh as a check (8 atoms, 1,536 k-points): 60 s on 4 vCPUs (Intel Xeon).", "r²SCAN single point (8 atoms, 810 k-points): 26 s on 4 vCPUs (AMD EPYC).", "Together these used 8.9 vCPU-minutes."]}}